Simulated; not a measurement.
{"formula": "ZrPd9Au2", "space_group": "P4/mmm", "property": "relaxed structure and formation energy", "method": {"name": "r²SCAN", "program": "dft", "known_error": "On alloys and other crystals with few anions or none in our tests, it missed measured formation enthalpies by 0.05 eV per atom and volumes by 1.5% on average. Its competing phases and elements may have used any of our builds. Put on one zero, their energies agreed within 0.13 meV per atom in nine of ten, but about one magnetic run in fifty ended in another state."}, "notes": ["A learned potential took the relaxation's first steps, and DFT finished it. No distortion of lower symmetry was looked for, except any that an order of spins or orbitals brings, so the crystal may be unstable against one.", "The values with spin–orbit coupling rest on a further run, with no atom moved. All the others leave it out.", "The hull is built from a list of measured and predicted phases of these elements, in the same method. Most of those were relaxed by a learned potential and then loosely by DFT, which in a few left the potential's cell as it was.", "In our tests the cohesive energies of 22 transition metals missed by 0.4 eV per atom on average, and a compound carries its elements' errors in proportion.", "The states at the Fermi level are averaged over about 0.1 eV.", "A label such as Pd1 counts that element's sites, in the structure's order.", "The formation energy is relative to ω-Zr (lower in r²SCAN than its usual form), fcc Pd (ferromagnetic in r²SCAN, unlike the real metal; the moments lower that metal by about 10 meV per Pd atom) and fcc Au.", "Our list of phases has no other structure of this formula, so none was compared."], "structure": {"cell": {"a": 3.979, "c": 11.914}, "sites": [["Zr", "1a", 0, 0, 0], ["Pd", "1c", 0.5, 0.5, 0], ["Pd", "2e", 0, 0.5, 0.5], ["Pd", "2h", 0.5, 0.5, 0.3312], ["Pd", "4i", 0, 0.5, 0.1645], ["Au", "2g", 0, 0, 0.3357]], "relaxed_in": "r²SCAN", "before_relaxation": {"source": "a calculated one from the Alexandria database", "space_group": "P4/mmm", "cell": {"a": 4.018, "c": 12.036}, "sites": [["Zr", "1a", 0, 0, 0], ["Pd", "1c", 0.5, 0.5, 0], ["Pd", "2e", 0, 0.5, 0.5], ["Pd", "2h", 0.5, 0.5, 0.3315], ["Pd", "4i", 0, 0.5, 0.1645], ["Au", "2g", 0, 0, 0.3356]]}}, "values": {"formation_energy_eV_per_atom": -0.346, "energy_above_hull_meV_per_atom": 15, "cohesive_energy_eV_per_atom": 4.47, "band_gap_eV": 0.0, "states_at_fermi_level_per_eV_per_atom": 0.72, "unenhanced_sommerfeld_coefficient_mJ_per_K2_per_mol_of_atoms": 1.7, "density_g_per_cm3": 12.7, "volume_Å3_per_atom": 15.72, "magnetic_order": "none", "formation_energy_with_spin_orbit_eV_per_atom": -0.35, "band_gap_with_spin_orbit_eV": 0.0, "states_at_fermi_level_with_spin_orbit_per_eV_per_atom": 0.71, "dimensions_of_bonding": 3, "is_polar": false, "nearest_neighbours_Å": {"Pd–Au": 2.79, "Pd–Pd": 2.79, "Zr–Pd": 2.79}, "neighbours": {"Zr": "12 Pd (8 at 2.79 and 4 at 2.81 Å) [cuboctahedron]", "Pd1": "8 Pd at 2.79 Å and 4 Zr at 2.81 Å [cuboctahedron]", "Pd2": "4 Au at 2.79 Å and 8 Pd (4 at 2.81 and 4 at 2.83 Å) [cuboctahedron]", "Pd3": "8 Pd (4 at 2.81 and 4 at 2.83 Å) and 4 Au at 2.81 Å [cuboctahedron]", "Pd4": "2 Zr at 2.79 Å, 8 Pd (2 at 2.79 and 6 at 2.81 Å) and 2 Au at 2.85 Å [cuboctahedron]", "Au": "12 Pd (4 at 2.79, 4 at 2.81 and 4 at 2.85 Å) [cuboctahedron]"}, "shortest_distances_of_other_pairs_Å": {"Au–Au": 3.91, "Zr–Zr": 3.98, "Zr–Au": 4.0}, "lowest_mixture_of_other_formulas": [{"formula": "ZrPd8", "space_group": "I4/mmm", "share_of_atoms": 0.562, "formation_energy_eV_per_atom": -0.439, "structure_is_by_analogy": true}, {"formula": "PdAu", "space_group": "I4_1/amd", "share_of_atoms": 0.25, "formation_energy_eV_per_atom": -0.111, "structure_is_from": "our own calculations"}, {"formula": "ZrPd6Au2", "space_group": "P4_2/mnm", "share_of_atoms": 0.188, "formation_energy_eV_per_atom": -0.464, "structure_is_from": "Alexandria"}], "energy_above_that_mixture_meV_per_atom": 15}, "notes_on_the_results": {"notes": ["No lower state came from starting with parallel or opposed spins."]}, "run_times": {"relaxation_and_ground_state": ["The learned potential PET-MAD, first guess at the structure, which DFT may not use (12 atoms): 25 s on 4 vCPUs (AMD EPYC).", "r²SCAN single point, 9 runs (12 atoms): from 13 s (50 k-points, spin-polarised) to 50 s (243 k-points, spin-polarised, light settings) on 4 vCPUs, summing to 4.2 min.", "r²SCAN single point, 4 runs (spin-polarised, light settings): from 8 s (12 atoms, 243 k-points) to 20 s (24 atoms, 100 k-points) on 16 vCPUs (AMD EPYC), summing to 52 s.", "r²SCAN relaxation (12 atoms, 196 k-points, 5 steps): 9 s on 16 vCPUs (AMD EPYC).", "r²SCAN single point with band energies (12 atoms, 256 k-points, bands at 126 k-points): 15 s on 16 vCPUs (AMD EPYC).", "r²SCAN single point with density of states (12 atoms, 150 k-points, 1,200-point k-mesh for the density of states): 10 s on 16 vCPUs (Intel Xeon).", "r²SCAN+SOC single point with density of states (12 atoms, 150 k-points, 1,200-point k-mesh for the density of states): 29 s on 16 vCPUs (AMD EPYC).", "Together these used 49 vCPU-minutes."]}}